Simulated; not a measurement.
{"material": "Ir(001) on HfSiO₄(100) (zircon structure)", "family": "metal films on oxides and halides", "design": {"metal": "Ir(001)", "substrate": "HfSiO4(100)"}, "interface": "Ir(001) on HfSiO₄(100) (zircon structure)", "metal_structure": "fcc", "model": "A clean film on a clean face, at 0 K. It is strained to a common cell with at least six of its atoms to a layer, and never to a smaller one or a multiple of that, even where the two lattices match, so it usually meets the face at many different sites. The work of adhesion is the work to part them, or twice the metal's surface energy if that is less. The contact angle follows from it by the Young–Dupré equation.", "method": "r²SCAN+rVV10 with PAW at 450 eV, in the DFT code. The learned potential PET-MAD searched for the face's reconstruction and the film's placing, and DFT relaxed the lowest that it found, with the ceramic's lower half held and the film's outer layers rigid. There is no dipole correction. Each material's crystal and surface energy, and an insulator's band edges, were calculated once beforehand, and aren't among this design's timed runs.", "check_against_measurements": {"summary": "The work of adhesion was compared with published wetting, mostly read at second hand (Harding 1970, Ogino 1973, Li 1992, Gladkikh 2015, and others). Nearly all is of liquid drops, whose works were divided by 0.78, the median ratio of the liquids' measured tensions to the calculated surface energies. On 46 pairs, changes were 0.73 J/m² off, against 0.84 for predicting none, but changes of substrate alone were no better than predicting none, and Fe, Co and Ni on silica came out about 1 J/m² too low. So the least change is supported only for a change of metal. A single contact angle, fitted to all pairs, does better, at 0.60. Pairs that reacted in the laboratory were left out, though some are allowed here, such as Ti on MgO. The angle was not scored, and the height and the barrier are unchecked. Three pairs that were found later, on Y₂O₃ and BaTiO₃, were missed by 0.4 to 0.6 J/m², and leave those figures nearly as they are. Only 16 of the listed crystals were compared, so the rest are unchecked, as are films of Sb, Bi and compounds.", "properties": {"work of adhesion": {"bar": "missed, with an error in a change of 0.73 J/m² where at most 0.45 was allowed, and 73% of signs right where 80% were needed", "least_change_taken_as_resolved": "0.8 J/m²"}}, "failed": {"a work of adhesion's change between two substrates": "an error in a change of 0.68 J/m², against a bar of 0.45 and 0.60 for predicting no change"}}, "work_of_adhesion_J_per_m2": 1.26, "work_to_part_J_per_m2": 1.26, "work_to_part_before_sides_relax_J_per_m2": 1.63, "work_to_part_by_PET_MAD_J_per_m2": 0.53, "given_back_as_sides_relax_J_per_m2": {"film": 0.06, "ceramic": 0.31}, "contact_angle_degrees": 130, "metal_surface_energy_J_per_m2": 3.55, "ceramic_surface_energy_mean_of_both_faces_J_per_m2": 1.37, "first_layer_above_highest_ceramic_atom_angstrom": 1.93, "first_layer_to_nearest_ceramic_atom": {"Ir–O": {"least_angstrom": 2.03, "mean_angstrom": 2.75, "film_atoms": 16, "film_atoms_near_the_least": 6, "near_means_within_angstrom": 0.35}, "Ir–Hf": {"least_angstrom": 3.35, "mean_angstrom": 3.58, "film_atoms": 16, "film_atoms_near_the_least": 11, "near_means_within_angstrom": 0.35}, "Ir–Si": {"least_angstrom": 3.37, "mean_angstrom": 3.58, "film_atoms": 16, "film_atoms_near_the_least": 15, "near_means_within_angstrom": 0.35}}, "in_the_top_angstrom_of_a_cell_of_the_bare_face": "2 O", "area_angstrom2": 117.5, "film_principal_strains": [0.0625, -0.0598], "angle_as_laid_between_film_shortest_in_plane_bond_and_face_shortest_repeat_degrees": 17.5, "k_mesh": [3, 2, 1], "electron_barrier_with_HSE06_edges_eV": 3.13, "ceramic_HSE06_gap_on_its_mesh_eV": 7.3, "barrier_range_over_the_middle_atoms_eV": 0.38, "barrier_definition": "The bulk's HSE06 conduction edge, lined up on the electrostatic potential at the slab's middle atoms, less the slab's r²SCAN+rVV10 Fermi level. The range is the span of those atoms' line-ups. That span is between single sites of a thin, relaxed slab, and isn't the mean's error. In 173 test designs the innermost atoms alone moved the mean by at most about 0.25 eV.", "bulk_HSE06_and_r2SCAN_edges_seconds_on_16_CPUs": 36, "structure_relaxed_by_PET_MAD": {"cell_angstrom": [[5.964, 6.567, 0.0], [-11.928, 6.567, 0.0], [0.0, 0.0, 27.685]], "elements": ["O", "O", "O", "O", "O", "O", "Hf", "Hf", "Hf", "Si", "Si", "Si", "O", "O", "O", "O", "O", "O", "Hf", "Hf", "Hf", "Si", "Si", "Si", "O", "O", "O", "O", "O", "O", "O", "O", "O", "O", "O", "O", "O", "O", "O", "O", "O", "O", "Hf", "Hf", "Hf", "Si", "Si", "Si", "O", "O", "O", "O", "O", "O", "Hf", "Hf", "Hf", "Si", "Si", "Si", "O", "O", "O", "O", "O", "O", "O", "O", "O", "O", "O", "O", "O", "O", "O", "O", "O", "O", "Hf", "Hf", "Hf", "O", "O", "O", "Si", "Si", "Si", "O", "O", "O", "Hf", "Hf", "Hf", "Si", "Si", "Si", "O", "O", "O", "O", "O", "O", "O", "O", "O", "O", "O", "O", "Ir", "Ir", "Ir", "Ir", "Ir", "Ir", "Ir", "Ir", "Ir", "Ir", "Ir", "Ir", "Ir", "Ir", "Ir", "Ir", "Ir", "Ir", "Ir", "Ir", "Ir", "Ir", "Ir", "Ir", "Ir", "Ir", "Ir", "Ir", "Ir", "Ir", "Ir", "Ir", "Ir", "Ir", "Ir", "Ir", "Ir", "Ir", "Ir", "Ir", "Ir", "Ir", "Ir", "Ir", "Ir", "Ir", "Ir", "Ir", "Ir", "Ir", "Ir", "Ir", "Ir", "Ir", "Ir", "Ir", "Ir", "Ir", "Ir", "Ir", "Ir", "Ir", "Ir", "Ir"], "positions_angstrom": [[-3.484, 8.208, 5.5], [-9.448, 8.208, 5.5], [2.48, 8.208, 5.5], [-8.445, 4.925, 5.5], [3.483, 4.925, 5.5], [-2.481, 4.925, 5.5], [-6.773, 4.925, 6.723], [-6.773, 11.491, 6.723], [-0.808, 4.925, 6.723], [-2.275, 8.208, 6.557], [-8.239, 8.208, 6.557], [-2.275, 1.642, 6.557], [-1.126, 9.391, 6.553], [-7.09, 9.391, 6.553], [-1.126, 2.825, 6.553], [-1.126, 7.025, 6.553], [-7.09, 7.025, 6.553], [4.838, 7.025, 6.553], [-5.156, 8.208, 6.723], [0.808, 1.642, 6.723], [0.808, 8.208, 6.723], [-3.69, 11.491, 6.557], [2.274, 4.925, 6.557], [-3.69, 4.925, 6.557], [-10.803, 6.108, 6.553], [1.126, 6.108, 6.553], [-4.838, 6.108, 6.553], [-4.839, 10.308, 6.553], [1.126, 3.742, 6.553], [-4.839, 3.742, 6.553], [-3.259, 8.208, 7.901], [-9.224, 8.208, 7.901], [2.705, 8.208, 7.901], [-8.669, 4.925, 7.901], [3.259, 4.925, 7.901], [-2.705, 4.925, 7.901], [-6.311, 4.925, 8.747], [-6.311, 11.492, 8.747], [-0.346, 4.925, 8.747], [-5.618, 8.208, 8.747], [0.346, 1.642, 8.747], [0.346, 8.208, 8.747], [-3.728, 8.208, 9.956], [-9.692, 8.208, 9.956], [2.237, 8.208, 9.956], [-5.218, 11.492, 9.956], [0.746, 4.925, 9.956], [-5.218, 4.925, 9.956], [-10.108, 6.139, 9.956], [1.82, 6.139, 9.956], [-4.144, 6.139, 9.956], [-4.144, 10.277, 9.956], [1.82, 3.711, 9.956], [-4.144, 3.711, 9.956], [-8.201, 4.925, 9.956], [3.728, 4.925, 9.956], [-2.236, 4.925, 9.956], [-0.745, 8.208, 9.956], [-6.71, 8.208, 9.956], [-0.745, 1.642, 9.956], [-1.82, 9.423, 9.956], [-7.784, 9.423, 9.956], [-1.82, 2.856, 9.956], [-1.82, 6.994, 9.956], [-7.784, 6.994, 9.956], [4.144, 6.994, 9.956], [-6.274, 4.927, 11.202], [-6.289, 11.503, 11.194], [-0.33, 4.929, 11.187], [-5.639, 8.2, 11.194], [0.309, 1.642, 11.202], [0.33, 8.207, 11.186], [-3.312, 8.186, 12.036], [-9.272, 8.185, 12.022], [2.652, 8.211, 12.068], [-8.618, 4.951, 12.022], [3.312, 4.95, 12.039], [-2.654, 4.923, 12.064], [-6.679, 4.924, 13.232], [-6.701, 11.474, 13.244], [-0.736, 4.931, 13.234], [-1.132, 9.431, 13.218], [-7.11, 9.397, 13.22], [-1.197, 2.839, 13.333], [-2.242, 8.242, 13.26], [-8.213, 8.201, 13.251], [-2.282, 1.615, 13.332], [-1.148, 7.028, 13.274], [-7.11, 7.003, 13.306], [4.794, 6.988, 13.322], [-5.229, 8.23, 13.235], [0.712, 1.644, 13.229], [0.732, 8.205, 13.227], [-3.718, 11.502, 13.247], [2.239, 4.891, 13.26], [-3.69, 4.953, 13.321], [-10.785, 6.134, 13.297], [1.147, 6.107, 13.272], [-4.799, 6.149, 13.314], [-4.822, 10.307, 13.219], [1.125, 3.704, 13.216], [-4.774, 3.731, 13.323], [-3.396, 8.36, 14.399], [-9.386, 8.23, 14.369], [2.504, 8.12, 14.463], [-8.517, 4.913, 14.371], [3.389, 4.772, 14.405], [-2.518, 5.027, 14.453], [1.409, 13.101, 16.522], [0.353, 10.695, 16.441], [-0.734, 8.258, 16.399], [4.071, 12.327, 16.373], [-1.083, 13.979, 16.469], [-2.256, 11.53, 16.398], [-3.352, 8.984, 16.402], [-3.821, 14.713, 16.381], [-4.997, 12.264, 16.434], [-6.011, 9.834, 16.425], [-6.414, 15.553, 16.444], [-7.473, 13.148, 16.53], [-2.715, 17.264, 16.402], [2.932, 9.84, 16.54], [-10.13, 13.913, 16.364], [-5.322, 17.983, 16.384], [3.327, 13.912, 18.311], [2.174, 11.466, 18.371], [1.072, 9.008, 18.337], [-0.023, 6.561, 18.207], [0.712, 14.764, 18.363], [-0.476, 12.265, 18.337], [-1.594, 9.82, 18.292], [-1.872, 15.633, 18.285], [-3.007, 13.138, 18.3], [-4.135, 10.64, 18.273], [-4.421, 16.442, 18.292], [-5.54, 13.999, 18.328], [-6.72, 11.506, 18.364], [-7.1, 17.25, 18.335], [-8.19, 14.795, 18.376], [-9.344, 12.346, 18.319], [1.454, 13.129, 20.268], [0.336, 10.666, 20.268], [-0.783, 8.204, 20.268], [4.063, 12.308, 20.268], [-1.156, 13.95, 20.268], [-2.274, 11.487, 20.268], [-3.392, 9.025, 20.268], [-3.765, 14.771, 20.268], [-4.883, 12.308, 20.268], [-6.001, 9.846, 20.268], [-6.374, 15.591, 20.268], [-7.492, 13.129, 20.268], [-2.647, 17.233, 20.268], [2.945, 9.846, 20.268], [-10.102, 13.95, 20.268], [-5.256, 18.054, 20.268], [3.318, 13.95, 22.185], [2.199, 11.487, 22.185], [1.081, 9.025, 22.185], [-0.037, 6.562, 22.185], [0.708, 14.771, 22.185], [-0.41, 12.308, 22.185], [-1.528, 9.846, 22.185], [-1.901, 15.591, 22.185], [-3.019, 13.129, 22.185], [-4.138, 10.666, 22.185], [-4.51, 16.412, 22.185], [-5.629, 13.95, 22.185], [-6.747, 11.487, 22.185], [-7.12, 17.233, 22.185], [-8.238, 14.771, 22.185], [-9.356, 12.308, 22.185]]}, "structure_relaxed_by_DFT": {"cell_angstrom": [[5.964, 6.567, 0.0], [-11.928, 6.567, 0.0], [0.0, 0.0, 27.685]], "elements": ["O", "O", "O", "O", "O", "O", "Hf", "Hf", "Hf", "Si", "Si", "Si", "O", "O", "O", "O", "O", "O", "Hf", "Hf", "Hf", "Si", "Si", "Si", "O", "O", "O", "O", "O", "O", "O", "O", "O", "O", "O", "O", "O", "O", "O", "O", "O", "O", "Hf", "Hf", "Hf", "Si", "Si", "Si", "O", "O", "O", "O", "O", "O", "Hf", "Hf", "Hf", "Si", "Si", "Si", "O", "O", "O", "O", "O", "O", "O", "O", "O", "O", "O", "O", "O", "O", "O", "O", "O", "O", "Hf", "Hf", "Hf", "O", "O", "O", "Si", "Si", "Si", "O", "O", "O", "Hf", "Hf", "Hf", "Si", "Si", "Si", "O", "O", "O", "O", "O", "O", "O", "O", "O", "O", "O", "O", "Ir", "Ir", "Ir", "Ir", "Ir", "Ir", "Ir", "Ir", "Ir", "Ir", "Ir", "Ir", "Ir", "Ir", "Ir", "Ir", "Ir", "Ir", "Ir", "Ir", "Ir", "Ir", "Ir", "Ir", "Ir", "Ir", "Ir", "Ir", "Ir", "Ir", "Ir", "Ir", "Ir", "Ir", "Ir", "Ir", "Ir", "Ir", "Ir", "Ir", "Ir", "Ir", "Ir", "Ir", "Ir", "Ir", "Ir", "Ir", "Ir", "Ir", "Ir", "Ir", "Ir", "Ir", "Ir", "Ir", "Ir", "Ir", "Ir", "Ir", "Ir", "Ir", "Ir", "Ir"], "positions_angstrom": [[-3.484, 8.208, 5.5], [-9.448, 8.208, 5.5], [2.48, 8.208, 5.5], [-8.445, 4.925, 5.5], [3.483, 4.925, 5.5], [-2.481, 4.925, 5.5], [-6.773, 4.925, 6.723], [-6.773, 11.491, 6.723], [-0.808, 4.925, 6.723], [-2.275, 8.208, 6.557], [-8.239, 8.208, 6.557], [-2.275, 1.642, 6.557], [-1.126, 9.391, 6.553], [-7.09, 9.391, 6.553], [-1.126, 2.825, 6.553], [-1.126, 7.025, 6.553], [-7.09, 7.025, 6.553], [4.838, 7.025, 6.553], [-5.156, 8.208, 6.723], [0.808, 1.642, 6.723], [0.808, 8.208, 6.723], [-3.69, 11.491, 6.557], [2.274, 4.925, 6.557], [-3.69, 4.925, 6.557], [-10.803, 6.108, 6.553], [1.126, 6.108, 6.553], [-4.838, 6.108, 6.553], [-4.839, 10.308, 6.553], [1.126, 3.742, 6.553], [-4.839, 3.742, 6.553], [-3.259, 8.208, 7.901], [-9.224, 8.208, 7.901], [2.705, 8.208, 7.901], [-8.669, 4.925, 7.901], [3.259, 4.925, 7.901], [-2.705, 4.925, 7.901], [-6.311, 4.925, 8.747], [-6.311, 11.492, 8.747], [-0.346, 4.925, 8.747], [-5.618, 8.208, 8.747], [0.346, 1.642, 8.747], [0.346, 8.208, 8.747], [-3.728, 8.208, 9.956], [-9.692, 8.208, 9.956], [2.237, 8.208, 9.956], [-5.218, 11.492, 9.956], [0.746, 4.925, 9.956], [-5.218, 4.925, 9.956], [-10.108, 6.139, 9.956], [1.82, 6.139, 9.956], [-4.144, 6.139, 9.956], [-4.144, 10.277, 9.956], [1.82, 3.711, 9.956], [-4.144, 3.711, 9.956], [-8.201, 4.925, 9.956], [3.728, 4.925, 9.956], [-2.236, 4.925, 9.956], [-0.745, 8.208, 9.956], [-6.71, 8.208, 9.956], [-0.745, 1.642, 9.956], [-1.82, 9.423, 9.956], [-7.784, 9.423, 9.956], [-1.82, 2.856, 9.956], [-1.82, 6.994, 9.956], [-7.784, 6.994, 9.956], [4.144, 6.994, 9.956], [-6.282, 4.93, 11.185], [-6.297, 11.502, 11.175], [-0.336, 4.928, 11.171], [-5.631, 8.198, 11.174], [0.318, 1.637, 11.185], [0.337, 8.205, 11.17], [-3.31, 8.185, 12.004], [-9.268, 8.183, 11.99], [2.652, 8.204, 12.037], [-8.623, 4.95, 11.989], [3.311, 4.947, 12.007], [-2.653, 4.928, 12.032], [-6.678, 4.921, 13.249], [-6.703, 11.47, 13.233], [-0.73, 4.925, 13.244], [-1.136, 9.433, 13.162], [-7.108, 9.399, 13.165], [-1.195, 2.843, 13.266], [-2.235, 8.239, 13.225], [-8.204, 8.2, 13.213], [-2.273, 1.619, 13.29], [-1.159, 7.015, 13.226], [-7.112, 6.994, 13.259], [4.786, 6.98, 13.284], [-5.226, 8.23, 13.226], [0.713, 1.645, 13.246], [0.728, 8.208, 13.24], [-3.726, 11.5, 13.208], [2.233, 4.893, 13.224], [-3.696, 4.948, 13.281], [-10.781, 6.14, 13.252], [1.159, 6.118, 13.222], [-4.79, 6.154, 13.277], [-4.822, 10.301, 13.162], [1.134, 3.699, 13.163], [-4.772, 3.724, 13.26], [-3.404, 8.372, 14.351], [-9.38, 8.235, 14.33], [2.512, 8.158, 14.429], [-8.518, 4.898, 14.328], [3.397, 4.763, 14.357], [-2.521, 4.982, 14.421], [1.435, 13.102, 16.441], [0.344, 10.707, 16.338], [-0.701, 8.25, 16.312], [4.085, 12.351, 16.31], [-1.08, 13.962, 16.4], [-2.226, 11.522, 16.334], [-3.335, 8.981, 16.34], [-3.824, 14.725, 16.324], [-4.967, 12.282, 16.382], [-5.997, 9.836, 16.365], [-6.379, 15.548, 16.342], [-7.473, 13.153, 16.445], [-2.703, 17.269, 16.341], [2.947, 9.843, 16.442], [-10.119, 13.896, 16.305], [-5.331, 18.0, 16.305], [3.314, 13.919, 18.232], [2.182, 11.46, 18.273], [1.063, 9.013, 18.212], [-0.027, 6.559, 18.138], [0.699, 14.772, 18.256], [-0.445, 12.273, 18.243], [-1.573, 9.813, 18.201], [-1.889, 15.618, 18.198], [-3.008, 13.132, 18.21], [-4.126, 10.646, 18.194], [-4.443, 16.444, 18.199], [-5.571, 13.984, 18.237], [-6.716, 11.488, 18.254], [-7.086, 17.241, 18.215], [-8.202, 14.795, 18.276], [-9.335, 12.336, 18.235], [1.458, 13.126, 20.171], [0.34, 10.664, 20.171], [-0.778, 8.201, 20.171], [4.067, 12.305, 20.171], [-1.151, 13.947, 20.171], [-2.27, 11.485, 20.171], [-3.388, 9.022, 20.171], [-3.76, 14.768, 20.171], [-4.879, 12.305, 20.171], [-5.997, 9.843, 20.171], [-6.37, 15.589, 20.171], [-7.488, 13.126, 20.171], [-2.642, 17.23, 20.171], [2.949, 9.843, 20.171], [-10.097, 13.947, 20.171], [-5.252, 18.051, 20.171], [3.322, 13.947, 22.088], [2.204, 11.485, 22.088], [1.085, 9.022, 22.088], [-0.033, 6.56, 22.088], [0.712, 14.768, 22.088], [-0.406, 12.305, 22.088], [-1.524, 9.843, 22.088], [-1.897, 15.589, 22.088], [-3.015, 13.126, 22.088], [-4.133, 10.664, 22.088], [-4.506, 16.41, 22.088], [-5.624, 13.947, 22.088], [-6.743, 11.485, 22.088], [-7.115, 17.23, 22.088], [-8.234, 14.768, 22.088], [-9.352, 12.305, 22.088]]}, "run_times": ["search of a film's placings with PET-MAD (172 atoms): 137 s on 16 vCPUs (AMD EPYC).", "r²SCAN+rVV10 relaxation of a slab, 5 runs (64 to 172 atoms): 58 to 504 s each on 16 vCPUs (AMD EPYC, Intel Xeon).", "r²SCAN+rVV10 levels of a slab (172 atoms): 117 s on 16 vCPUs (AMD EPYC)."]}